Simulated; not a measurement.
{"formula": "CsMnRhAs2", "space_group": "I-4m2", "property": "magnetic ground state among collinear orders", "method": {"name": "r²SCAN", "program": "dft", "known_error": "On metals of V to Ni other than oxides and halides in our tests, it told rightly whether a magnet has a net moment or is an antiferromagnet in 82 of 96, made strong magnets' net moments 14% too large on average, and gave moments to 13 of 22 that have no magnetic order. Its competing phases and elements may have used any of our builds. Put on one zero, their energies agreed within 0.13 meV per atom in nine of ten, but about one magnetic run in fifty ended in another state."}, "notes": ["The moments are spins alone, and a site's is that within a sphere whose radius is about 0.4 of its atom's shortest bond.", "Moments that are too large can reverse the polarisation's sign, as they do in iron.", "In our tests r²SCAN made most magnetic metals' net moments too large, a few by over half. A weak moment can be several times too large, and even a large one may not be real."], "caution": "Some of these results are doubtful; see the notes after them.", "structure": {"cell": {"a": 3.969, "c": 15.337}, "sites": [["Cs", "2a", 0, 0, 0], ["Mn", "2c", 0, 0.5, 0.25], ["Rh", "2d", 0, 0.5, 0.75], ["As", "4e", 0, 0, 0.3435]], "relaxed_in": "r²SCAN", "starting_structure": "a calculated one from the Open Quantum Materials Database"}, "values": {"magnetic_order": "ferromagnetic", "kind_of_order_is_decided_in_this_method": false, "net_moment_μB_per_formula_unit": 1.97, "magnetisation_T": 0.19, "site_moments_μB": {"Cs": -0.03, "Mn": 3.11, "Rh": -0.49, "As": -0.18}, "spin_polarisation_at_fermi_level_percent": -10, "list_of_orders": [{"order": "parallel spins", "energy_meV_per_magnetic_atom": 0}, {"order": "spins opposed in none of the Mn–Mn pairs at 3.97 Å and all at 8.17 Å", "energy_meV_per_magnetic_atom": 5.5}, {"order": "spins opposed in 1/4 of the Mn–Mn pairs at 3.97 Å and 1/4 at 8.17 Å", "energy_meV_per_magnetic_atom": 29}, {"order": "spins opposed in half of the Mn–Mn pairs at 3.97 Å and half at 8.17 Å", "energy_meV_per_magnetic_atom": 105}, {"order": "spins opposed in all of the Mn–Mn pairs at 3.97 Å and half at 8.17 Å", "energy_meV_per_magnetic_atom": 189}]}, "ground_state": {"method": "r²SCAN", "program": "dft", "energy_above_hull_meV_per_atom": 84}, "notes_on_the_results": {"notes": ["By their coarse meshes of k-points, the list's energies can be several meV off.", "The polarisation is averaged over about 0.1 eV, and is negative since it favours the minority spin.", "The magnetic order is undecided, since the lowest states are too close to rank with confidence. One of them has opposed spins and no net moment, and the values are for another. The opposed moments on Rh are too small to count in the order's name, and over 0.5 μB they would make it ferrimagnetic.", "This is the lowest state found from six collinear starts. The list's distances and energies, per Mn, are from rougher runs with fewer k-points, on the structure relaxed from parallel spins. With the full k-points, and relaxed only where that promised a gain, the best other state lies 1.6 meV per Mn higher."]}}